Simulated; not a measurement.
{"formula": "C13H8ClCuN5O", "space_group": "P2_1/m", "property": "Bader charges", "method": {"name": "r²SCAN+rVV10, with Bader's analysis of the density", "program": "our DFT code", "known_error": "In our tests on over 100 crystals, our DFT code's and VASP's mean charges of an element differed by 0.01 e in the median, and by about 0.3 e at most, in perchlorates, where our DFT code's match a calculation with all the electrons."}, "notes": ["Sites are numbered by element in the order of the structure's list, and are given only where an element's atoms differ by 0.05 e or more.", "A Bader charge is not an oxidation state: in a salt it's usually smaller, and in an alloy it also counts how the atoms share the space.", "Our own script averages the atoms' charges, and gives any maximum of the density on a bond between two like atoms of a non-metal or metalloid to those atoms.", "The remaining notes are on the crystal's structure and ground state.", "r²SCAN binds monovalent Cu in halides too weakly against divalent Cu and the metal, by 0.3 to 0.5 eV for each Cu atom in our tests against measurement. So it makes the real CuCl, CuBr and CuI unstable, and halides with less Cu too stable.", "Without a U, the gap in r²SCAN+rVV10 of a compound with moments on an open d shell can be several times too narrow.", "r²SCAN+rVV10 can choose the wrong magnetic order, or give one to a crystal that really has none."], "caution": "The crystal's structure or ground state is in some doubt; see the notes after the results.", "values": {"mean_charges_e": {"Cu": 1.06, "C": 0.49, "O": -1.24, "N": -1.29, "H": 0.12, "Cl": -0.65}, "charges_of_unlike_sites_e": {"C1": 1.81, "C2": 0.01, "C3": 0.48, "C4": -0.02, "C5": 0.02, "C6": 0.52, "C7": 1.24, "N1": -1.37, "N2": -1.31, "N3": -1.22, "H1": 0.15, "H2": 0.11, "H3": 0.14, "H4": 0.09}, "mean_basin_volumes_Å3": {"Cu": 11.0, "C": 8.9, "O": 17.0, "N": 13.3, "H": 5.9, "Cl": 30.6}}, "structure": {"cell": {"a": 3.66, "b": 13.648, "c": 11.7, "beta": 94.7}, "sites": [["Cu", "2e", 0.0939, 0.25, 0.1739], ["C", "2e", 0.5941, 0.25, 0.5203], ["C", "4f", 0.0257, 0.0908, 0.735], ["C", "4f", 0.0766, 0.5797, 0.6953], ["C", "4f", 0.1186, 0.5665, 0.1627], ["C", "4f", 0.1258, 0.0165, 0.6625], ["C", "4f", 0.1625, 0.0317, 0.136], ["C", "4f", 0.1778, 0.6657, 0.6283], ["O", "2e", 0.4533, 0.25, 0.612], ["N", "2e", 0.9005, 0.25, 0.3197], ["N", "4f", 0.0677, 0.1032, 0.2051], ["N", "4f", 0.3282, 0.6605, 0.5314], ["H", "4f", 0.0667, 0.1661, 0.7107], ["H", "4f", 0.2, 0.6226, 0.1043], ["H", "4f", 0.2466, 0.033, 0.5831], ["H", "4f", 0.2786, 0.0555, 0.0583], ["Cl", "2e", 0.4736, 0.25, 0.034]], "relaxed_in": "r²SCAN+rVV10", "starting_structure": "a measured one from the Crystallography Open Database"}, "ground_state": {"method": "r²SCAN+rVV10", "program": "our DFT code", "energy_above_hull_meV_per_atom": 219, "magnetic_order": "antiferromagnetic", "kind_of_order_is_decided_in_this_method": false}, "notes_on_the_results": {"notes": ["The remaining notes are on the crystal's structure and ground state.", "The magnetic order is undecided, since the lowest states are too close to rank with confidence.", "The gap depends on the order: in r²SCAN+rVV10 and on the same k-points, another state, with a net moment of 1.0 μB per formula unit, has a gap that is 0.11 eV narrower."]}, "run_times": {"this_property": ["Our DFT code, r²SCAN+rVV10 single point with Bader charges (58 atoms, 72 k-points, spin-polarised): 3.0 min on 16 vCPUs (AMD EPYC)."]}}